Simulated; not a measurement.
{"material": "Cmcm ZrSi₂(010) on Pm-3n V₃Si(100)", "family": "joints between two conductors", "design": {"substrate": "V3Si", "film": "ZrSi2", "fit": 1}, "method": "One abrupt interface between two stoichiometric slabs in vacuum, at 0 K, with the film strained to the substrate. Indices are on the axes of each space group's standard setting. Each crystal was relaxed beforehand in r²SCAN+rVV10 in VASP. The learned potential PET-MAD ranked its faces and endings, and with D3 chose the arrangement, and but for magnetic metals and some other magnets set the film's thinning and inner displacements and each slab's far face, which DFT holds as they are. r²SCAN+rVV10 in our DFT code (PAW, 480 eV, dipole correction) relaxed up to 6 Å on each side of the interface, and the same atoms of each slab alone, for up to three pairs of endings. The values are those of the pair with the highest work of separation less the cost of its two cuts, which is the potential's less what the bare slabs gain in DFT.", "check_against_measurements": {"summary": "The works were compared with published values for 30 pairs. The 6 pairs of solid elements, whose values rest on estimated surface energies, were 0.27 J/m² off (root mean square), but the 24 of a metal on a carbide, nitride or boride, mostly measured as liquid drops and then raised by 28% (the median by which the solid metals' calculated surface energies exceed their liquids' measured surface tensions), were 1.3 J/m² too high on average, and their differences hardly beat predicting none (1.15 against 1.26 J/m²). The work functions of 41 faces, nearly all of elements, were 0.31 eV off, and 0.11 eV too low on average. Works between other compounds, and the distance, are unchecked. About a fifth of the library was added after this comparison: most of its magnets, ordered alloys and semimetals, every crystal of over 24 atoms, and those with Pr, Nd or a noble gas.", "properties": {"work of separation": {"bar": "missed, with an error in a change of 1.18 J/m², against a bar of 0.45 and 1.44 for predicting no change", "least_change_taken_as_resolved": "1.45 J/m²"}, "contact potential": {"bar": "missed, with an error in a change of 0.41 eV, against a bar of 0.30 and 0.82 for predicting no change", "least_change_taken_as_resolved": "0.45 eV"}}}, "warnings": ["V₃Si is taken to have no magnetic order, and so has no spin here, whether or not r²SCAN would give it a moment.", "Nothing tests how far the two crystals would react in time, or whether this interface could be grown. Other faces, endings or oxygen contents can give very different values."], "caution": "Some of these results are doubtful; see the notes after them.", "substrate": {"formula": "V3Si", "space_group": "Pm-3n", "lattice_lengths_A": [4.673, 4.673, 4.673], "face": "(100)", "cells_in_the_ending": 1, "outer_planes_before_relaxing": "V, V₂Si at 1.2 Å, V at 2.3 Å", "on_the_relaxed_bare_face": "each element's outermost atom lies at a depth of 0.0 Å for V and 1.1 Å for Si", "bare_work_function_eV": 3.75}, "film": {"formula": "ZrSi2", "space_group": "Cmcm", "lattice_lengths_A": [3.682, 14.811, 3.664], "face": "(010)", "cells_in_the_ending": 1, "outer_planes_before_relaxing": "Si₂, Zr at 2.1 Å, Si at 2.9 Å", "on_the_relaxed_bare_face": "each element's outermost atom lies at a depth of 0.0 Å for Si and 2.2 Å for Zr", "note": "The lattice lengths are the unstrained crystal's, and the bare levels the strained film's.", "bare_work_function_eV": 5.43}, "fit": "8 cells of ZrSi₂(010) on 5 of V₃Si(100), with [10-1] along [012], in 109.2 Å² and 196 atoms; the film is strained by +0.9% and +0.3% in the plane and −0.2% along its normal", "values": {"work_of_separation_J_per_m2": 4.68, "shortest_distance_across_A": 2.31, "contact_potential_eV": 1.68}, "standard_errors": {}, "definitions": {"work_of_separation_J_per_m2": "The energy to part the interface into two relaxed slabs, with the film still strained.", "shortest_distance_across_A": "The shortest distance between an atom of the substrate and one of the film.", "contact_potential_eV": "The film's work function less the substrate's, on the bare faces that join."}, "search": ["the learned potential PET-MAD, with D3's dispersion, relaxed 64 placings of 6 pairs of endings, and has a work of separation of 4.93 J/m² for this one", "V₃Si ends, before relaxing and in one cell of its face, in V, V₂Si at 1.2 Å, V at 2.3 Å", "ZrSi₂ ends, before relaxing and in one cell of its face, in Si₂, Zr at 2.1 Å, Si at 2.9 Å"], "other_endings": ["in the same DFT with V₃Si ending in V₂Si, V at 1.2 Å, V₂Si at 2.3 Å, which ranks 0.81 J/m² behind: contact potential +1.18 eV and work of separation 3.82 J/m², with a bare work function of 4.25 eV for V₃Si and Si–V nearest across (its joined cell's furthest atom, of Si, moved 0.90 Å)", "in the same DFT with V₃Si ending in V₂Si, V at 1.2 Å, V₂Si at 2.3 Å and ZrSi₂ ending in Si, Zr at 0.8 Å, Si₂ at 2.9 Å, which ranks 0.99 J/m² behind: contact potential +0.00 eV and work of separation 3.51 J/m², with a bare work function of 4.25 eV for V₃Si, a bare work function of 4.25 eV for ZrSi₂ and Si–Si nearest across (its joined cell's furthest atom, of Si, moved 0.65 Å)"], "bonding": "shortest distance across 2.31 Å (Si–V, the film's atom first); contacts within 1.17 times their covalent radii and 0.7 Å of both atoms' shortest: Si–V 54.9 per nm² at 2.31–2.86 Å, Si–Si 7.3 per nm² at 2.41–2.60 Å", "structure": {"cell_A": [[4.673, 9.347, 0.0], [-9.347, 4.673, 0.0], [0.0, 0.0, 38.4]], "symbols": "V V Si V V V Si V V V Si V V V Si V V V Si V V V Si V V V Si V V V Si V V V Si V V V Si V V V Si V V V Si V V V Si V V V Si V V V Si V V V Si V V V Si V V V Si V V V Si V V V Si V V V Si V V V Si V V V Si V V V Si V V V Si V Zr Si Si Zr Si Si Zr Si Si Zr Si Si Zr Si Si Zr Si Si Zr Si Si Zr Si Si Zr Si Si Zr Si Si Zr Si Si Zr Si Si Zr Si Si Zr Si Si Zr Si Si Zr Si Si Zr Si Si Zr Si Si Zr Si Si Zr Si Si Zr Si Si Zr Si Si Zr Si Si Zr Si Si Zr Si Si Zr Si Si Zr Si Si Zr Si Si Zr Si Si Zr Si Si Zr Si Si Zr Si Si", "substrate_atoms": 100, "positions_from_the_learned_potential_A": [[-3.63, 4.67, 7.27], [-1.05, 4.67, 7.27], [-2.34, 7.01, 7.25], [-4.68, 7.01, 8.23], [-2.34, 5.83, 9.52], [-2.34, 8.19, 9.52], [-4.68, 4.67, 9.55], [-4.67, 7.01, 10.64], [-3.51, 4.67, 11.82], [-1.17, 4.67, 11.82], [-2.34, 7.01, 11.82], [-4.67, 7.01, 12.98], [-2.34, 5.83, 14.1], [-2.34, 8.19, 14.1], [-4.67, 4.67, 14.15], [-4.66, 7.0, 15.35], [-3.48, 4.66, 16.42], [-1.16, 4.67, 16.43], [-2.34, 7.02, 16.3], [-4.61, 6.9, 17.78], [-3.63, 9.34, 7.27], [-1.05, 9.34, 7.27], [-2.34, 11.68, 7.25], [-4.68, 11.68, 8.23], [-2.34, 10.5, 9.52], [-7.01, 3.52, 9.52], [-4.68, 9.35, 9.55], [-4.67, 11.68, 10.64], [-3.51, 9.35, 11.82], [-1.17, 9.35, 11.82], [-2.34, 11.68, 11.82], [-4.67, 11.69, 13.0], [-2.35, 10.51, 14.11], [-7.01, 3.52, 14.1], [-4.68, 9.35, 14.16], [-4.69, 11.69, 15.37], [-3.51, 9.35, 16.45], [-1.18, 9.36, 16.44], [-2.33, 11.71, 16.28], [-4.93, 11.59, 17.82], [-8.3, 4.67, 7.27], [-5.72, 4.67, 7.27], [-7.01, 7.01, 7.25], [-0.0, 2.34, 8.23], [-7.01, 5.83, 9.52], [-7.01, 8.19, 9.52], [4.67, 9.35, 9.55], [0.0, 2.34, 10.64], [-8.18, 4.67, 11.82], [-5.84, 4.67, 11.82], [-7.01, 7.01, 11.82], [0.0, 2.33, 13.0], [-7.02, 5.82, 14.11], [-7.02, 8.19, 14.1], [-0.0, 0.0, 14.18], [0.0, 2.33, 15.41], [-8.16, 4.66, 16.47], [-5.8, 4.66, 16.47], [-7.01, 7.01, 16.27], [0.14, 2.41, 17.93], [1.04, 4.67, 7.27], [-5.72, 9.34, 7.27], [2.33, 7.01, 7.25], [-0.0, 7.01, 8.23], [2.33, 5.83, 9.52], [2.33, 8.19, 9.52], [-0.0, 4.67, 9.55], [0.0, 7.01, 10.64], [1.17, 4.67, 11.82], [-5.84, 9.35, 11.82], [2.34, 7.01, 11.82], [-0.0, 7.02, 12.98], [2.33, 5.83, 14.1], [2.33, 8.19, 14.11], [-0.0, 4.67, 14.15], [-0.01, 7.02, 15.35], [1.18, 4.64, 16.44], [-5.87, 9.35, 16.45], [2.3, 7.01, 16.28], [-0.06, 7.1, 17.79], [1.04, 9.34, 7.27], [3.63, 9.34, 7.27], [-2.34, 2.33, 7.25], [-0.0, 11.68, 8.23], [2.33, 10.5, 9.52], [-2.34, 3.52, 9.52], [-0.0, 9.35, 9.55], [0.0, 11.68, 10.64], [1.17, 9.35, 11.82], [3.51, 9.35, 11.82], [-2.34, 2.34, 11.82], [-4.67, 2.34, 12.99], [2.33, 10.5, 14.11], [-2.33, 3.51, 14.11], [-0.0, 9.35, 14.16], [-4.67, 2.34, 15.35], [1.14, 9.39, 16.52], [3.49, 9.36, 16.48], [-2.36, 2.31, 16.28], [-4.63, 2.34, 17.91], [-1.63, 5.28, 31.15], [-0.46, 7.62, 30.82], [0.13, 5.86, 29.13], [-2.21, 7.03, 28.23], [-0.46, 7.61, 26.12], [-1.63, 5.28, 26.13], [0.13, 5.86, 23.99], [-2.21, 7.03, 23.2], [1.82, 6.47, 21.66], [-0.51, 7.58, 20.79], [2.33, 10.5, 18.64], [-0.13, 9.41, 18.81], [0.71, 9.95, 31.15], [-2.8, 2.94, 30.82], [-2.21, 1.19, 29.13], [-4.55, 2.36, 28.23], [-2.8, 2.94, 26.12], [0.71, 9.95, 26.13], [-2.21, 1.19, 23.99], [-4.55, 2.36, 23.2], [-0.48, 1.8, 21.64], [-2.85, 2.9, 20.86], [-0.03, 4.82, 18.67], [-2.23, 3.5, 18.35], [-0.46, 1.77, 31.15], [0.71, 4.11, 30.82], [-8.05, 7.03, 29.13], [-1.04, 3.53, 28.23], [0.71, 4.11, 26.12], [-0.46, 1.77, 26.13], [-8.05, 7.03, 23.99], [-1.04, 3.52, 23.2], [-6.26, 7.58, 21.63], [0.8, 4.06, 20.98], [2.24, 5.82, 18.53], [-6.97, 8.15, 18.52], [-6.3, 7.62, 31.15], [-5.14, 9.95, 30.82], [-4.55, 8.2, 29.13], [-6.88, 9.37, 28.23], [-5.13, 9.95, 26.12], [-6.3, 7.61, 26.13], [-4.55, 8.2, 23.99], [-6.88, 9.37, 23.2], [-2.8, 8.82, 21.6], [-5.18, 10.06, 21.05], [-3.86, 12.09, 19.78], [-4.65, 9.16, 18.66], [1.87, 6.45, 31.15], [3.04, 8.78, 30.82], [-5.72, 11.7, 29.13], [1.29, 8.2, 28.23], [3.05, 8.78, 26.12], [1.88, 6.44, 26.13], [-5.72, 11.7, 23.99], [1.3, 8.2, 23.2], [-3.94, 12.29, 21.96], [3.11, 8.78, 20.94], [-0.01, 0.05, 18.69], [2.14, 8.16, 18.47], [-3.97, 12.29, 31.15], [-7.47, 5.28, 30.82], [-6.88, 3.52, 29.13], [-9.22, 4.69, 28.23], [-7.47, 5.28, 26.12], [-3.96, 12.29, 26.13], [-6.88, 3.52, 23.99], [-9.22, 4.69, 23.2], [-5.13, 4.15, 21.61], [-7.54, 5.21, 20.93], [-6.87, 5.85, 18.41], [-6.69, 3.56, 18.56], [-5.14, 4.11, 31.15], [-3.97, 6.45, 30.82], [-3.38, 4.69, 29.13], [-5.72, 5.86, 28.23], [-3.96, 6.44, 26.12], [-5.13, 4.11, 26.13], [-3.38, 4.69, 23.99], [-5.71, 5.86, 23.2], [-1.62, 5.23, 21.6], [-3.92, 6.49, 20.78], [-2.33, 8.16, 18.53], [-2.3, 5.86, 18.48], [-2.8, 8.78, 31.15], [-1.63, 11.12, 30.82], [-1.04, 9.37, 29.13], [-3.38, 10.54, 28.23], [-1.63, 11.12, 26.12], [-2.79, 8.78, 26.13], [-1.04, 9.37, 23.99], [-3.38, 10.53, 23.2], [0.72, 9.9, 21.62], [-1.56, 11.13, 20.87], [-4.46, 4.62, 18.84], [-2.4, 10.53, 18.36]], "relaxed_positions_A": [[-3.63, 4.67, 7.27], [-1.05, 4.67, 7.27], [-2.34, 7.01, 7.25], [-4.68, 7.01, 8.23], [-2.34, 5.83, 9.52], [-2.34, 8.19, 9.52], [-4.68, 4.67, 9.55], [-4.67, 7.01, 10.64], [-3.51, 4.67, 11.82], [-1.17, 4.67, 11.82], [-2.34, 7.01, 11.82], [-4.67, 7.0, 12.99], [-2.34, 5.84, 14.15], [-2.34, 8.18, 14.15], [-4.67, 4.66, 14.16], [-4.67, 7.01, 15.4], [-3.49, 4.69, 16.48], [-1.17, 4.66, 16.45], [-2.35, 7.02, 16.35], [-4.6, 6.89, 17.81], [-3.63, 9.34, 7.27], [-1.05, 9.34, 7.27], [-2.34, 11.68, 7.25], [-4.68, 11.68, 8.23], [-2.34, 10.5, 9.52], [-7.01, 3.52, 9.52], [-4.68, 9.35, 9.55], [-4.67, 11.68, 10.64], [-3.51, 9.35, 11.82], [-1.17, 9.35, 11.82], [-2.34, 11.68, 11.82], [-4.67, 11.68, 13.01], [-2.34, 10.52, 14.15], [-7.01, 3.49, 14.15], [-4.68, 9.35, 14.17], [-4.7, 11.67, 15.42], [-3.52, 9.36, 16.5], [-1.18, 9.33, 16.51], [-2.33, 11.68, 16.33], [-4.96, 11.57, 17.92], [-8.3, 4.67, 7.27], [-5.72, 4.67, 7.27], [-7.01, 7.01, 7.25], [-0.0, 2.34, 8.23], [-7.01, 5.83, 9.52], [-7.01, 8.19, 9.52], [4.67, 9.35, 9.55], [0.0, 2.34, 10.64], [-8.18, 4.67, 11.82], [-5.84, 4.67, 11.82], [-7.01, 7.01, 11.82], [0.0, 2.33, 13.0], [-7.01, 5.83, 14.14], [-7.01, 8.17, 14.13], [-0.0, -0.0, 14.18], [-0.0, 2.33, 15.42], [-8.15, 4.69, 16.5], [-5.84, 4.65, 16.5], [-7.01, 7.01, 16.29], [0.11, 2.38, 17.88], [1.04, 4.67, 7.27], [-5.72, 9.34, 7.27], [2.33, 7.01, 7.25], [-0.0, 7.01, 8.23], [2.33, 5.83, 9.52], [2.33, 8.19, 9.52], [-0.0, 4.67, 9.55], [0.0, 7.01, 10.64], [1.17, 4.67, 11.82], [-5.84, 9.35, 11.82], [2.34, 7.01, 11.82], [-0.0, 7.02, 13.0], [2.33, 5.85, 14.14], [2.34, 8.18, 14.16], [-0.0, 4.67, 14.15], [-0.02, 7.01, 15.41], [1.18, 4.65, 16.45], [-5.88, 9.34, 16.49], [2.29, 7.0, 16.33], [-0.1, 7.08, 17.84], [1.04, 9.34, 7.27], [3.63, 9.34, 7.27], [-2.34, 2.33, 7.25], [-0.0, 11.68, 8.23], [2.33, 10.5, 9.52], [-2.34, 3.52, 9.52], [-0.0, 9.35, 9.55], [0.0, 11.68, 10.64], [1.17, 9.35, 11.82], [3.51, 9.35, 11.82], [-2.34, 2.34, 11.82], [-4.68, 2.33, 13.01], [2.33, 10.51, 14.15], [-2.34, 3.49, 14.14], [0.0, 9.35, 14.19], [-4.67, 2.34, 15.42], [1.17, 9.39, 16.58], [3.48, 9.3, 16.53], [-2.34, 2.31, 16.32], [-4.62, 2.34, 17.96], [-1.58, 5.34, 31.29], [-0.41, 7.68, 30.96], [0.18, 5.92, 29.27], [-2.16, 7.09, 28.38], [-0.41, 7.68, 26.27], [-1.57, 5.34, 26.27], [0.18, 5.92, 24.13], [-2.15, 7.09, 23.34], [1.9, 6.53, 21.78], [-0.44, 7.67, 20.94], [2.36, 10.48, 18.75], [-0.16, 9.42, 18.86], [0.76, 10.01, 31.29], [-2.74, 3.0, 30.96], [-2.16, 1.25, 29.27], [-4.49, 2.42, 28.38], [-2.74, 3.0, 26.27], [0.76, 10.01, 26.27], [-2.16, 1.25, 24.13], [-4.49, 2.42, 23.34], [-0.41, 1.85, 21.78], [-2.79, 2.97, 20.98], [-0.02, 4.75, 18.67], [-2.24, 3.5, 18.41], [-0.41, 1.84, 31.29], [0.76, 4.17, 30.96], [-8.0, 7.09, 29.27], [-0.99, 3.59, 28.38], [0.76, 4.17, 26.27], [-0.4, 1.83, 26.27], [-8.0, 7.09, 24.13], [-0.99, 3.59, 23.34], [-6.23, 7.64, 21.74], [0.84, 4.15, 21.06], [2.24, 5.8, 18.63], [-7.04, 8.15, 18.56], [-6.25, 7.68, 31.29], [-5.08, 10.02, 30.96], [-4.49, 8.26, 29.27], [-6.83, 9.43, 28.38], [-5.08, 10.01, 26.27], [-6.25, 7.68, 26.27], [-4.49, 8.26, 24.13], [-6.83, 9.43, 23.34], [-2.75, 8.85, 21.76], [-5.11, 10.09, 21.15], [-3.84, 12.13, 19.86], [-4.69, 9.15, 18.72], [1.93, 6.51, 31.29], [3.1, 8.85, 30.96], [-5.66, 11.77, 29.27], [1.35, 8.26, 28.38], [3.1, 8.84, 26.27], [1.93, 6.51, 26.27], [-5.66, 11.77, 24.13], [1.35, 8.26, 23.34], [-3.89, 12.34, 22.07], [3.16, 8.85, 21.06], [-0.01, 0.05, 18.75], [2.09, 8.14, 18.62], [-3.91, 12.35, 31.29], [-7.42, 5.34, 30.96], [-6.83, 3.59, 29.27], [-9.17, 4.76, 28.38], [-7.42, 5.34, 26.27], [-3.91, 12.35, 26.27], [-6.83, 3.59, 24.13], [-9.17, 4.76, 23.34], [-5.07, 4.18, 21.76], [-7.49, 5.23, 21.04], [-6.88, 5.86, 18.48], [-6.66, 3.58, 18.63], [-5.08, 4.17, 31.29], [-3.91, 6.51, 30.96], [-3.32, 4.76, 29.27], [-5.66, 5.92, 28.38], [-3.91, 6.51, 26.27], [-5.08, 4.17, 26.27], [-3.32, 4.76, 24.13], [-5.66, 5.92, 23.34], [-1.57, 5.32, 21.74], [-3.88, 6.54, 20.88], [-2.35, 8.15, 18.63], [-2.3, 5.85, 18.55], [-2.75, 8.85, 31.29], [-1.58, 11.18, 30.96], [-0.99, 9.43, 29.27], [-3.33, 10.6, 28.38], [-1.57, 11.18, 26.27], [-2.74, 8.84, 26.27], [-0.99, 9.43, 24.13], [-3.32, 10.6, 23.34], [0.77, 9.98, 21.76], [-1.54, 11.16, 21.0], [-4.47, 4.64, 18.91], [-2.42, 10.52, 18.48]], "largest_force_eV_per_A": 0.068}, "notes_on_the_results": {"warnings": ["The joined cell has rearranged, moving an atom of Si in ZrSi₂ by 3.5 Å, and another search could end elsewhere."]}, "run_times": ["structure search with the learned potential PET-MAD and D3 (196 atoms): 817 s on 16 vCPUs (AMD EPYC).", "r²SCAN+rVV10 relaxation of a slab in our DFT code, 7 runs (96 to 196 atoms): 43 to 1,632 s each on 16 vCPUs (AMD EPYC, Intel Xeon).", "r²SCAN+rVV10 single point of a slab in our DFT code, 3 runs (196 atoms): 220 to 250 s each on 60 vCPUs (AMD EPYC).", "r²SCAN+rVV10 single point of a slab in our DFT code, 4 runs (96 to 100 atoms): 34 to 168 s each on 16 vCPUs (AMD EPYC)."]}